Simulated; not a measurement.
{"title": "A matched pair for the selective deposition of HfO₂: HfCpCl₃, with BuSH as the inhibitor, on Cu(111) and on SiO₂", "precursor": "HfCpCl₃ [trichloro(cyclopentadienyl)hafnium]", "inhibitor": "BuSH [butanethiol]", "co-reactant": "H₂O [water]", "series": ["Selective deposition: each precursor, after BuSH [butanethiol], on two surfaces. The first is bare Cu(111), and the second is amorphous SiO₂ with 4.1 OH per nm²", "Selective deposition: HfCpCl₃ [trichloro(cyclopentadienyl)hafnium], after each inhibitor, on two surfaces. The first is bare Cu(111), and the second is amorphous SiO₂ with 4.1 OH per nm²"], "method": "Plane-wave PAW DFT, on periodic slabs. Learned potentials quenched any glass and proposed the poses and paths, and r²SCAN+rVV10 refined the lowest, so it gives the structures, bond lengths and charges. The other functionals' energies are single points on those structures, with hybrids only where the slab has a gap. A lower pose or path may exist, and only a few sorts of first reaction were searched. On a layer those were up to three sorts at what is left of the surface, and one attack on the inhibitor.", "known_errors": "Such calculations failed our test of whether they predict a measured selectivity. A kinetic rule, which we fixed beforehand, turned their energies into a call of growth on one surface, on the other, or with no selectivity. It was right for 22 of 50 published cases (44%), where always saying “no selectivity” is right for 25. Of the 25 selective cases it got 6 and had 3 backwards, and it called 9 of the other 25 selective. Where all the functionals agreed it was right for 19 of 38. On 24 further cases it got 11, as does that same guess. This tests the slabs, the energies and that rule together, and says nothing of any one energy's accuracy. The simpler comparisons of rates that are given here weren't tested themselves, and neither they nor the methods' agreement should be read as a forecast of whether or where a film grows. Each surface is one small, ideal patch, which is taken to stay as it is. A rate is that of the most reactive site that was found, however scarce, so a face with few such sites can seem as reactive as one with many. Steps, grain boundaries, dirt, later reactions, the precursor's decomposition in the gas and the growth of nuclei are left out, so a ratio of first steps' rates isn't a film's selectivity. This method's transition states missed our check against measurements: r²SCAN+rVV10 put 18 of 19, mostly of small molecules on silicon and metals, lower against the gas than experiments do, and was off by 0.38 eV on average (76% of their mean size, or 3.7 decades in a rate at 250 °C), and rev-vdW-DF2 by 0.30 eV (59%). A second check judged r²SCAN+rVV10's mean errors by pass marks that we fixed beforehand. Its measurements are mostly of small molecules, and its desorptions mostly of weakly bound ones, near 200 K. The 55 free-energy barriers to desorption from metals were 22% off, mostly too high, which passes, but is no better than guessing one value for all (rev-vdW-DF2 was 30% off, mostly too low, and misses). Without Au and Ag r²SCAN+rVV10's error is 32%, which would miss. The 31 on bare oxides and graphite were 18% off, which passes (rev-vdW-DF2 was 29% off, and misses). The 20 prefactors of desorption were 1.5 decades off, mostly too high, which only just passes, but is no better than guessing one value for all. The 16 free-energy barriers to a first reaction on metals were 26% off, mostly too low, which misses (rev-vdW-DF2 was 26% off, mostly too low, and misses). The 14 free-energy barriers to a layer's decomposition on metals were 51% off, mostly too high, which misses, and is no better than guessing one value for all (rev-vdW-DF2 was 50% off, and misses). The worst was four times too high, in a perfect layer that left its fragments no free site, and 3 more layers gave no value. The 10 chances that a precursor reacts at a collision were 4.2 decades off, too high in 8, which misses, and is no better than guessing one value for all (rev-vdW-DF2 was 4.0 decades off, too high in 8, and misses). About half of those references are our estimates from the dose that saturates a face, whereas the calculation is for its best site. The 12 chances that H₂ or CH₄ reacts at a collision with a metal were 1.6 decades off, too high in 12, which passes (rev-vdW-DF2 was 1.0 decades off, too high in 10, and passes). The 43 full layers' densities were 27% off, which misses. On metals the outcome was right for 42 of 43 molecules that react on heating, and 18 of 27 that leave whole, which misses. Another 5 of its slowest cases hadn't ended. No rate was checked for a precursor of Mo, Ru or Hf, on a native oxide, or for any precursor on a layer. The SiO₂ slab isn't in its lowest form. The values here count from the slab as it was prepared, unless they say otherwise.", "definitions": "Energies are electronic ones, in eV, with no zero-point term. A binding energy, a top and a reaction energy count from the surface and the molecule apart, and are negative where they lie lower. A reaction's top is its highest saddle, or what stands in for one, and its products may lie higher still. Its barrier is that top above the whole molecule's bound state, as it's given. No barrier was searched between that state and the gas or a path's start, so the desorption barrier is taken as the binding's size. A reaction's values are those of the site where its path was followed, and its product may lie lower at another. A table of the fastest reaction's rates takes each method's own fastest at each temperature. But on a layer each reaction's way in from the gas was followed too, and gives the top where it's the harder step. A layer's loss counts from the intact layer, with any co-reactant apart. It's that of one of the better-held molecules, so a weaker one may go sooner, and the last ones later. A method that has no value for it is given r²SCAN+rVV10's in the fates. Those and the uptakes are a freshly dosed layer's, before any co-reactant. A star marks what is bound to the surface, and ·H a molecule or ligand that has taken up a hydrogen.", "rates": {"about": "Rates are by transition-state theory, from each named method's energies on r²SCAN+rVV10's structures, with a value for each temperature. The spread is the range of the methods' logarithms. rev-vdW-DF2 and optB88-vdW are close kin, so their agreement shows little. Gases are ideal, with their translation, rigid rotation, symmetry number and spin. Calculated vibrations are r²SCAN+rVV10's harmonic ones, of the whole molecule and of the surface's light atoms that it engages. A small imaginary one counts as real, and any under 50 cm⁻¹ is raised to that. Estimated vibrations come from a rule of ours, which turns a gas's rigid motions into soft vibrations and is fitted to calculated ones, so their prefactors are only typical ones. On 919 calculated states, most of them outside that fit, it misses the free energy's thermal part by 12% on average (about 13-fold in a rate at 280 °C), and by far more with bulky ligands, so it's shifted to match a like calculated state where there is one. For a bulky precursor that is bonded or reacting on an insulator's layer, that shift instead comes from fits of ours to how tightly its structure is held, made on about 4,000 calculated states. With each face left out in turn, they miss those states' thermal part by 5% on average (about threefold in a rate at 250 °C). They're less sure in the most crowded states, and at a top that is no saddle. On a conductor's layer the same fits are used, and are less sure, since they were made on insulators. They're corrected there by half of their mean miss on the clean face, for that precursor or else for others. Every site is taken to cover 0.2 nm², to match the calculated one, to ignore its neighbours and to trap each molecule that strikes it while it's empty. Desorption follows from that by detailed balance. “At once” marks a constant over kT/h, about 10¹³ s⁻¹, where this theory fails and no spread is given. A reaction's rate is how fast an unreacted site is converted for good, if that were its only reaction. A product can fall back until its by-product leaves, or until a further step uses it up, which is assumed to take a second. Only the time that a site spends unreacted is counted, so a rate can exceed that step's. A layer's group that leaves as a molecule counts as lost only once it's in the gas. An H atom that splits off an arriving molecule on a metal is assumed not to return. The rate includes the wait for a molecule, so it can't exceed the collisions, and methods that all reach that limit may still differ on the barrier. Tunnelling, other conformers and a weakly bound molecule's free gliding are left out, so the spread isn't the whole error. These are single steps on an ideal face, and not rates of growth.", "celsius": [150, 250, 350], "pressures_Pa": {"precursor": 10, "inhibitor": 100, "co-reactant": 100}}, "surfaces": {"Cu(111)": {"is": "bare Cu(111)", "work_function_eV": {"r²SCAN+rVV10": 4.93}}, "SiO₂": {"is": "amorphous SiO₂ with 4.1 OH per nm²", "note": "This is one patch of 1.5 nm² of one glass, whose sites differ from each other and from other patches'. It has strained small rings, and hollows about 5 Å deep.", "slab's_band_edges_from_the_vacuum_eV": {"r²SCAN+rVV10": {"highest_filled": -8.15, "lowest_empty": -1.93}, "HSE06-D3(BJ)": {"highest_filled": -9.09, "lowest_empty": -1.75}}}}, "precursor_on_the_clean_surfaces": {"Cu(111)": {"cell": "0.88 nm², 64 atoms before the gas, 4×4 k-points and 510 eV", "whole_molecule": {"held_by": "2 bonds between its Hf and the face's Cu and 4 bonds between its Cl and the face's Cu", "shortest_distances_Å": {"its Hf to the face's Cu": 2.65, "its Cl to the face's Cu": 2.46}, "its_most_stretched_bond": "Hf–Cl, by 10%", "bader_charge_of_the_bound_molecule_e": -0.16, "binding_energy_eV": {"r²SCAN+rVV10": -1.17, "rev-vdW-DF2": -0.66, "optB88-vdW": -0.73, "spread": "0.51 eV (44%)"}, "vibrations": "calculated", "desorption": {"log10_prefactor_per_second_at_250_C": 17.7, "log10_rate_constant_per_second": {"r²SCAN+rVV10": [5.0, 7.5, 9.1], "rev-vdW-DF2": [11.0, 12.3, "at once"], "optB88-vdW": [10.2, 11.7, 12.6], "spread": [6.0, 4.8, null]}}}, "fastest_reaction_by_r²SCAN+rVV10_at_250_C": {"equation": "HfCpCl₃ → Hf(C₅H₅)Cl₂* + Cl*", "doubts": ["Some of these results are doubtful; see the notes after them."], "sort": "scission of its Hf–Cl bond", "lengths_at_its_top_Å": {"Hf–Cl, parting": 2.96}, "bader_charge_of_the_gas's_atoms_at_its_end_e": -0.2, "reaction_energy_eV": {"r²SCAN+rVV10": -1.33, "rev-vdW-DF2": -0.76, "optB88-vdW": -0.83, "spread": "0.57 eV (43%)"}, "vibrations": "calculated", "log10_prefactor_per_second_at_250_C": 12.6, "notes_on_the_results": {"doubts": ["By r²SCAN+rVV10 at 250 °C its product mostly falls back, so its rate rests on the assumed further step, and would be higher if that is quicker, as when its parts move apart on the metal or one of them desorbs."]}}, "other_reactions": [{"equation": "HfCpCl₃ → HfCl₃* + C₅H₅*", "r²SCAN+rVV10": {"reaction_energy_eV": -1.06}, "notes_on_the_results": {"doubts": ["At 250 °C its product mostly falls back."]}}]}, "SiO₂": {"cell": "1.45 nm², 101 atoms before the gas, 1×1 k-points and 540 eV", "whole_molecule": {"held_by": "2 bonds between its Hf and the face's O and 3 hydrogen bonds between its Cl and the face's H", "shortest_distances_Å": {"its Hf to the face's O": 2.35, "its Cl to the face's H": 2.23}, "its_most_stretched_bond": "Hf–Cl, by 6%", "bader_charge_of_the_bound_molecule_e": -0.01, "binding_energy_eV": {"r²SCAN+rVV10": -1.14, "rev-vdW-DF2": -0.85, "optB88-vdW": -1.12, "HSE06-D3(BJ)": -1.18, "ωB97M-V": -1.29, "spread": "0.44 eV (39%)"}, "vibrations": "calculated", "desorption": {"log10_prefactor_per_second_at_250_C": 19.0, "log10_rate_constant_per_second": {"r²SCAN+rVV10": [6.9, 9.2, 10.8], "rev-vdW-DF2": [10.3, 12.0, "at once"], "optB88-vdW": [7.1, 9.4, 10.9], "HSE06-D3(BJ)": [6.4, 8.8, 10.5], "ωB97M-V": [5.1, 7.8, 9.6], "spread": [5.2, 4.2, null]}}}, "fastest_reaction_by_r²SCAN+rVV10_at_250_C": {"equation": "O–H* + HfCpCl₃ → O–Hf(C₅H₅)Cl₂* + HCl", "doubts": ["Some of these results are doubtful; see the notes after them."], "sort": "exchange of its Cl with the face's O–H", "lengths_at_its_top_Å": {"O–H, parting": 1.41, "H–Cl, forming": 1.41, "Hf–O, forming": 2.04}, "reaction_energy_with_the_by_product_in_the_gas_eV": {"r²SCAN+rVV10": -0.43, "rev-vdW-DF2": -0.41, "optB88-vdW": -0.58, "HSE06-D3(BJ)": -0.58, "ωB97M-V": -0.48, "spread": "0.17 eV (40%)"}, "desorption_barrier_of_the_by_product_eV": {"r²SCAN+rVV10": 0.35, "rev-vdW-DF2": 0.31, "optB88-vdW": 0.39, "HSE06-D3(BJ)": 0.37, "ωB97M-V": 0.34, "spread": "0.08 eV (23%)"}, "vibrations": "calculated", "log10_prefactor_per_second_at_250_C": 12.6, "notes_on_the_results": {"doubts": ["Another proposed path, which might be lower, came to nothing in DFT.", "A path with a saddle 0.38 eV lower was passed over, for its poorer product or its other stages."]}}, "other_reactions": [{"equation": "O–H* + HfCpCl₃ → O–HfCl₃* + CpH", "r²SCAN+rVV10": {"reaction_energy_with_the_by_product_in_the_gas_eV": -0.46}, "notes_on_the_results": {"doubts": ["A neighbouring proton served, and at the path's end its group hasn't got the reacting group's own in return."]}}]}}, "inhibitor_on_the_clean_surfaces": {"Cu(111)": {"cell": "0.88 nm², 64 atoms before the gas, 4×4 k-points and 510 eV", "whole_molecule": {"held_by": "1 bond between its S and the face's Cu", "shortest_distances_Å": {"its S to the face's Cu": 2.34}, "bader_charge_of_the_bound_molecule_e": 0.05, "binding_energy_eV": {"r²SCAN+rVV10": -1.14, "rev-vdW-DF2": -0.9, "optB88-vdW": -1.0, "spread": "0.24 eV (21%)"}, "vibrations": "calculated", "desorption": {"log10_prefactor_per_second_at_250_C": 17.3, "log10_rate_constant_per_second": {"r²SCAN+rVV10": [4.6, 7.0, 8.7], "rev-vdW-DF2": [7.4, 9.3, 10.6], "optB88-vdW": [6.3, 8.4, 9.9], "spread": [2.8, 2.3, 1.9]}}}, "fastest_reaction_by_r²SCAN+rVV10_at_250_C": {"equation": "BuSH → SBu* + H*, by S–H scission", "doubts": ["Some of these results are doubtful; see the notes after them."], "sort": "scission of its S–H bond", "lengths_at_its_top_Å": {"S–H, parting": 1.67}, "bader_charge_of_the_gas's_atoms_at_its_end_e": -0.68, "vibrations": "calculated", "log10_prefactor_per_second_at_250_C": 13.1, "notes_on_the_results": {"doubts": ["Its reaction energy is that of a lower form of the product, to which no way was calculated."]}}, "other_reactions": [{"equation": "BuSH → SH* + C₄H₉*", "doubts": ["Some of these results are doubtful; see the notes after them."], "notes_on_the_results": {"doubts": ["At 250 °C its product mostly falls back.", "Its reaction energy is that of a lower form of the product, to which no way was calculated."]}}]}, "SiO₂": {"cell": "1.45 nm², 101 atoms before the gas, 1×1 k-points and 540 eV", "whole_molecule": {"held_by": "2 hydrogen bonds between its S and the face's H", "shortest_distances_Å": {"its S to the face's H": 2.17}, "bader_charge_of_the_bound_molecule_e": 0.09, "binding_energy_eV": {"r²SCAN+rVV10": -0.94, "rev-vdW-DF2": -0.9, "optB88-vdW": -1.14, "HSE06-D3(BJ)": -1.03, "ωB97M-V": -0.94, "spread": "0.24 eV (26%)"}, "vibrations": "calculated", "desorption": {"log10_prefactor_per_second_at_250_C": 17.4, "log10_rate_constant_per_second": {"r²SCAN+rVV10": [7.6, 9.5, 10.8], "rev-vdW-DF2": [8.1, 9.9, 11.1], "optB88-vdW": [5.2, 7.5, 9.1], "HSE06-D3(BJ)": [6.5, 8.6, 10.0], "ωB97M-V": [7.6, 9.5, 10.8], "spread": [2.9, 2.4, 2.0]}}}, "fastest_reaction_by_r²SCAN+rVV10_at_250_C": {"equation": "OH* + BuSH → SBu* + H₂O", "sort": "condensation of its S–H with the face's O–H group", "lengths_at_its_top_Å": {"S–H, parting": 1.68, "Si–O, parting": 1.74, "H–O, forming": 1.16, "Si–S, forming": 2.47}, "desorption_barrier_of_the_by_product_eV": {"r²SCAN+rVV10": 0.2, "rev-vdW-DF2": 0.06, "optB88-vdW": 0.13, "HSE06-D3(BJ)": 0.06, "ωB97M-V": 0.17, "spread": "0.14 eV (70%)"}, "vibrations": "calculated", "log10_prefactor_per_second_at_250_C": 11.9}, "other_reactions": [{"equation": "BuSH → SBu* + H*, by S–H scission, opening one of the face's Si–O bonds", "notes_on_the_results": {"doubts": ["At 250 °C its product mostly falls back.", "A path with a saddle 0.12 eV lower was passed over, for its poorer product or its other stages."]}}]}}, "inhibitor_layers": {"Cu(111)": {"form": "a layer of C₄H₉S from BuSH, held by S–Cu bonds (BuSH → C₄H₉S* + ½ H₂)", "molecules_in_the_cell": 9, "molecules_per_nm2": 6.1, "height_Å": 7.9, "bonds_to_the_face": {"S–Cu": {"for_each_molecule": 3.0, "mean_Å": 2.31}}, "share_of_the_face_hidden_from_above": 0.97, "widest_opening_from_above_Å": 0.4, "widest_opening_with_one_missing_Å": 2.2, "energy_of_adding_the_first_eV": {"r²SCAN+rVV10": -1.59, "rev-vdW-DF2": -1.2, "optB88-vdW": -1.23, "spread": "0.39 eV (25%)"}, "loss_by_heat": {"equation": "C₄H₉S* → C₄H₉* + S*", "doubts": ["Some of these results are doubtful; see the notes after them."], "reaction_energy_eV": {"r²SCAN+rVV10": 1.39, "rev-vdW-DF2": 1.29, "optB88-vdW": 1.25, "spread": "0.14 eV (10%)"}, "vibrations": "calculated and estimated", "log10_rate_of_crossing_its_top_per_molecule_per_second": {"r²SCAN+rVV10": [-5.1, -1.6, 0.7], "rev-vdW-DF2": [-3.7, -0.5, 1.7], "optB88-vdW": [-3.4, -0.3, 1.9], "spread": [1.7, 1.3, 1.2]}, "notes_on_the_results": {"doubts": ["By r²SCAN+rVV10 at 250 °C its product mostly falls back, so its rate of crossing is an upper limit on its decomposing by this path.", "In C₄H₉S* → C₄H₉* + S* nothing was followed to the gas. Its products lie where the path ended, which may be far above their lowest places. So the molecule may decompose nearly as fast as it crosses that top."]}}, "loss_by_H₂O": {"equation": "C₄H₉S* + H₂O → BuSH + OH*", "doubts": ["Some of these results are doubtful; see the notes after them."], "reaction_energy_with_the_by_product_in_the_gas_eV": {"r²SCAN+rVV10": 1.75, "rev-vdW-DF2": 1.65, "optB88-vdW": 1.76, "spread": "0.11 eV (6%)"}, "the_same_with_the_product_settled_to_a_lower_form_which_the_rates_do_not_use_eV": {"r²SCAN+rVV10": 1.51, "rev-vdW-DF2": 1.42, "optB88-vdW": 1.52, "spread": "0.10 eV (7%)"}, "vibrations": "calculated", "notes_on_the_results": {"doubts": ["A stretch of its way has no located saddle, and a higher one may lie there.", "This is of H₂O's binding. No bound state of the whole molecule was found."]}}}, "SiO₂": {"form": "a layer of C₄H₉S from BuSH, held by S–Si bonds, in place of some of the face's OH (BuSH + OH* → C₄H₉S* + H₂O)", "molecules_in_the_cell": 5, "molecules_per_nm2": 3.4, "height_Å": 3.5, "bonds_to_the_face": {"S–Si": {"for_each_molecule": 1.0, "mean_Å": 2.11}}, "share_of_the_face_hidden_from_above": 0.94, "widest_opening_from_above_Å": 1.6, "widest_opening_with_one_missing_Å": 2.4, "face's_protons_left_in_the_cell": {"O–H": 1}, "energy_of_adding_the_first_eV": {"r²SCAN+rVV10": 0.24, "rev-vdW-DF2": 0.19, "optB88-vdW": 0.06, "HSE06-D3(BJ)": 0.06, "ωB97M-V": 0.2, "spread": "0.18 eV (75%)"}, "notes_on_the_results": {"doubts": ["By r²SCAN+rVV10 this form wouldn't be taken up in 100 s at 100 Pa and then stay for a second, between 100 and 300 °C, so the layer may not form.", "At 200 °C, with the inhibitor at 100 Pa and what it gives off at 0.1 Pa, this layer's free energy is about 1.7 eV a cell above that of the clean face, by r²SCAN+rVV10 and a lone molecule's thermal terms. So it would fill only with more of the inhibitor, or less of that gas."]}}}, "precursor_on_a_full_layer": {"Cu(111)": {"note": "These take the layer as given, though r²SCAN+rVV10 doesn't show it to stay at 350 °C.", "cell": "1.48 nm², with 234 atoms in the slab and its layer, 2×2 k-points and a cutoff of 510 eV", "whole_molecule": {"held_by": "no bond or hydrogen bond, going by distances", "shortest_distances_Å": {"its Hf to an inhibitor's H": 3.3}, "height_of_its_Hf_above_the_undisturbed_layer's_highest_heavy_atom_Å": 4.1, "bader_charge_of_the_bound_molecule_e": 0.0, "binding_energy_eV": {"r²SCAN+rVV10": -0.36, "rev-vdW-DF2": -0.35, "optB88-vdW": -0.53, "spread": "0.18 eV (50%)"}, "vibrations": "estimated", "desorption": {"log10_rate_constant_per_second": {"r²SCAN+rVV10": ["at once", "at once", "at once"], "rev-vdW-DF2": ["at once", "at once", "at once"], "optB88-vdW": [12.8, "at once", "at once"]}}}}, "SiO₂": "It wasn't calculated, since this layer isn't shown to stay at any of these temperatures, by any of the methods."}, "precursor_on_a_layer_with_one_molecule_missing": {"Cu(111)": {"note": "These take the layer as given, though r²SCAN+rVV10 doesn't show it to stay at 350 °C.", "cell": "1.48 nm², with 220 atoms in the slab and its layer, 2×2 k-points and a cutoff of 510 eV", "not_searched": ["The products of scission of its Hf–C₅H₅ bond didn't keep their bonds as DFT relaxed them."], "whole_molecule": {"held_by": "no bond or hydrogen bond, going by distances", "shortest_distances_Å": {"its Cl to an inhibitor's H": 2.88}, "height_of_its_Hf_above_the_undisturbed_layer's_highest_heavy_atom_Å": 1.9, "bader_charge_of_the_bound_molecule_e": 0.01, "binding_energy_eV": {"r²SCAN+rVV10": -0.58, "rev-vdW-DF2": -0.5, "optB88-vdW": -0.77, "spread": "0.27 eV (47%)"}, "vibrations": "estimated", "desorption": {"log10_rate_constant_per_second": {"r²SCAN+rVV10": [12.2, "at once", "at once"], "rev-vdW-DF2": ["at once", "at once", "at once"], "optB88-vdW": [10.0, 11.5, 12.5]}}}, "other_reactions": [{"equation": "HfCpCl₃ → Hf(C₅H₅)Cl₂* + Cl*", "doubts": ["Some of these results are doubtful; see the notes after them."], "r²SCAN+rVV10": {"reaction_energy_eV": 0.79}, "notes_on_the_results": {"doubts": ["At 250 °C its product mostly falls back.", "Its product has a HfC₅H₅Cl₂ with no bond to the face or the layer. Whether that would stay wasn't calculated."]}}]}, "SiO₂": "It wasn't calculated, since this layer isn't shown to stay at any of these temperatures, by any of the methods."}, "comparison": {"about": "These are calculated steps on ideal slabs, and no forecast of whether or where a film grows, even where the methods agree. A rule that we built on such steps called 22 of 50 published cases of selective deposition rightly (44%), where always saying “no selectivity” gets 25. What follows comes from the same states as the rates above. The precursor's uptake is how often an empty site gains it for at least a second. Where the bound molecule stays that long, every collision is assumed to count, less any that a calculated saddle before that state turns back. Otherwise it's the collisions times the chance of its likeliest reaction that leaves its central atom there. It has a range where a product can fall back or carry that atom off, or where the whole molecule, if it ignored its neighbours, would fill most sites but leaves within a second, as the further step that uses that state up takes a second or no time. Where r²SCAN+rVV10 has a by-product leave within that second, its calculated exit is the further step, and gives no range. By our own criterion the inhibitor stays where a lone molecule takes the layer's form within 100 s at 100 Pa, and then can't return to the gas within a second. A form that loses an H to a metal, or an acidic one to a bare metallic nitride's N or a metal's adsorbed O (whose hop to the metal is assumed), stays instead unless it's over 0.2 eV uphill in free energy, with that H adsorbed or gone as H₂ at 0.1 Pa, and always where we lack the H's energy. The layer is then taken to be complete, unless heat removes one of its molecules, or takes one over the top of a scission on a metal (other than a β hydrogen's), within a second, which may only thin it, and the precursor then has no rate. Nor has it where a form that wouldn't last crosses such a top, or loses one of two fragments other than H, sooner than it returns to the gas. Otherwise, where no form stays the surface is taken to be clean, though a few molecules may still break there, and where only another form does, whose layer wasn't calculated, the precursor has no rate. A layer is full by our own cut-off on what a further molecule gains, and a missing molecule's site is as it was before the inhibitor came. Further bonds, cross-links and reactions of a molecule's leftover ligands are left out, and only a few sorts of loss were searched. A form that has given off a by-product is assumed not to return, though on a hydroxylated oxide it might, by taking a neighbouring OH's proton.", "the_inhibitor's_fate": {"Cu(111)": {"r²SCAN+rVV10": ["stays", "stays", "may decompose"], "rev-vdW-DF2": ["stays", "stays", "may decompose"], "optB88-vdW": ["stays", "stays", "thins or decomposes"]}, "SiO₂": {"r²SCAN+rVV10": ["reacts too slowly to stay", "reacts too slowly to stay", "reacts too slowly to stay"], "rev-vdW-DF2": ["reacts too slowly to stay", "reacts too slowly to stay", "reacts too slowly to stay"], "optB88-vdW": ["reacts too slowly to stay", "reacts too slowly to stay", "reacts too slowly to stay"], "HSE06-D3(BJ)": ["reacts too slowly to stay", "reacts too slowly to stay", "reacts too slowly to stay"], "ωB97M-V": ["reacts too slowly to stay", "reacts too slowly to stay", "reacts too slowly to stay"]}}, "log10_of_the_precursor's_uptake_on_Cu(111)_over_that_on_SiO₂": {"without the inhibitor": {"r²SCAN+rVV10": ["-1.7 to 1.2", "-3.5 to 2.2", "-4.8 to 2.8"], "rev-vdW-DF2": ["-7.4 to 2.1", "-8.1 to 2.4", "-8.6 to 2.3"], "optB88-vdW": ["-8.7 to 0.1", "-9.6 to 0.7", "-9.9 to 1.0"], "spread": [7.0, 6.1, 5.1]}}, "at_250_C": {"the inhibitor": "By r²SCAN+rVV10, on Cu(111) the inhibitor stays, and on SiO₂ it reacts too slowly to stay. On Cu(111) heat breaks up a better-held molecule of the layer in very roughly 10^2 s (C₄H₉S* → C₄H₉* + S*, +1.4 eV), though its fragments lie so high, where its path ended, that they would nearly always rejoin. What that leaves can differ from the calculated gap.", "without the inhibitor": "By r²SCAN+rVV10, on Cu(111) the precursor is taken up by reacting (HfCpCl₃ → Hf(C₅H₅)Cl₂* + Cl*), at about 10^-2 s⁻¹, or at about 10^4 s⁻¹ if that product, which can fall back, is used up at once. On SiO₂ the precursor is taken up by reacting (O–H* + HfCpCl₃ → O–Hf(C₅H₅)Cl₂* + HCl), at about 10^2 s⁻¹. On SiO₂ that reaction may have an easier way than the one that is given, so the rate may be too low. Its calculated uptake is left undecided between the two by all 3 methods."}}, "run_times": {"about": "Measured hours of all the calculations that this pair draws on, most of which other records share. A card is a GPU.", "programs": ["dft", "dft", "PET-MAD-S 1.6.0", "dft-python", "simple-dftd3 1.7"], "r²SCAN+rVV10": {"core_hours": 1490.64, "card_hours": 0.05}, "rev-vdW-DF2": {"core_hours": 205.24}, "optB88-vdW": {"core_hours": 250.72}, "HSE06-D3(BJ)": {"core_hours": 12.63, "card_hours": 0.1}, "ωB97M-V": {"core_hours": 29.68, "card_hours": 0.17}, "searches, and other runs": {"core_hours": 989.14, "card_hours": 0.25}}}